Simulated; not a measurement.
{"formula": "Sc4RhPd2Ag", "space_group": "R-3m", "property": "orbital make-up of the electronic states", "method": {"name": "r²SCAN, with Löwdin's projections of the states", "program": "our DFT code", "known_error": "In our tests on 61 crystals, our DFT code and VASP agreed within 0.05 eV on a centre and 1 point on a share nine times in ten, but another choice of orbitals often changes a share by 10 to 60% of itself, and typically moves a centre by 0.1 eV, or by 0.3 for an early metal's d and 0.7 for a metal's p."}, "notes": ["Our DFT code projects the states on free atoms' orbitals, made orthogonal by Löwdin's method, and our own script averages over energy, so counts and shares are approximate.", "A shell's centre is the mean energy of the middle 80% of its filled states, over all its element's atoms, and its marks are the means around their 10% and 90% points. Its count includes its share of the bonds, so a formally empty shell has one too.", "Energies are from the Fermi level, and states are counted down to −12 eV, or −17 for Sc 3d. A shell may have gaps between its marks, so its centre is a mean and needn't be a level. Weight in a distant band can pull a mark far out, and the centre too.", "Densities of states are of both spins, and are converged to about 5%, except beside narrow peaks and in dips. Those at the Fermi level are averaged over about 0.1 eV, so beside a steep edge they take in its tail.", "The rest of the states lies in shells that aren't named, such as most elements' outer s, or in no orbital, as between the atoms. Most metals' empty p shells aren't projected on, so their neighbours' counts and shares take in part of that weight.", "The d shell of Sc is wide enough to take in part of the neighbours' states, so its weight in the filled states and at the Fermi level can be too high."], "values": {"filled_shells": {"Sc 3d": {"electrons_per_atom": 1.8, "centre_eV": -2.3, "lower_mark_eV": -4.6, "upper_mark_eV": -0.3}, "Rh 4d": {"electrons_per_atom": 8.4, "centre_eV": -2.78, "lower_mark_eV": -4.0, "upper_mark_eV": -1.8}, "Pd 4d": {"electrons_per_atom": 9.3, "centre_eV": -3.67, "lower_mark_eV": -4.4, "upper_mark_eV": -2.5}, "Ag 4d": {"electrons_per_atom": 9.7, "centre_eV": -5.62, "lower_mark_eV": -5.8, "upper_mark_eV": -4.7}}, "states_at_the_fermi_level_per_eV_per_atom": 0.54, "mean_states_per_eV_per_atom_in_ranges_from_the_fermi_level": {"−1.5 to 0 eV": 0.48, "−0.3 to 0 eV": 0.53, "0 to 0.3 eV": 0.59, "0 to 1.5 eV": 1.04}, "shares_at_the_fermi_level_percent": {"Sc 3d": 54, "Pd 4d": 9, "Rh 4d": 6, "Ag 4d": 1, "the rest": 30}, "states_at_the_fermi_level_per_eV_per_atom_of_its_element": {"Sc 3d": 0.58, "Rh 4d": 0.25, "Pd 4d": 0.19, "Ag 4d": 0.054}}, "structure": {"cell": {"a": 4.667, "c": 22.96}, "sites": [["Sc", "6c", 0, 0, 0.1202], ["Sc", "6c", 0, 0, 0.3714], ["Rh", "3a", 0, 0, 0], ["Pd", "6c", 0, 0, 0.2506], ["Ag", "3b", 0, 0, 0.5]], "relaxed_in": "r²SCAN", "starting_structure": "a calculated one from the Alexandria database"}, "ground_state": {"method": "r²SCAN", "program": "our DFT code", "energy_above_hull_meV_per_atom": 8, "magnetic_order": "none"}, "notes_on_the_results": {"notes": ["Within 1.5 eV of the Fermi level the density of states, per eV and atom and averaged over about 0.1 eV, is highest (1.68) at the upper end of that range. Within 1.5 eV of the Fermi level it is lowest (0.32) at −1.35 eV."]}, "run_times": {"this_property": ["Our DFT code, r²SCAN single point with density of states (8 atoms, 9×9×9 k-mesh, 17×17×17 k-mesh for the density of states): 27 s on 16 vCPUs (AMD EPYC)."]}}